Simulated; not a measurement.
{"formula": "YSbSe", "space_group": "I4/mmm", "property": "band gap", "method": {"name": "HSE06, without phonons or spin–orbit coupling, but for the values that name the coupling", "program": "dft", "known_error": "In our tests HSE06 closed several narrow gaps, of up to 0.3 eV, and an optical one of 0.75 eV. A zero can also be false where the real crystal has a lower symmetry."}, "notes": ["The calculation keeps the crystal's symmetry, so it could miss a gap that needs orbitals or charges to order, or atoms to pair."], "caution": "The crystal's structure or ground state is in some doubt; see the notes after the results.", "values": {"band_gap_eV": 0.0, "band_gap_with_spin_orbit_eV": 0.0}, "structure": {"cell": {"a": 4.119, "c": 17.811}, "sites": [["Y", "4e", 0, 0, 0.1493], ["Sb", "4c", 0, 0.5, 0], ["Se", "4e", 0, 0, 0.3125]], "relaxed_in": "r²SCAN+rVV10", "starting_structure": "a calculated one from the Alexandria database"}, "ground_state": {"method": "r²SCAN+rVV10", "program": "dft", "energy_above_hull_meV_per_atom": 16, "band_gap_eV": 0.0, "band_gap_with_spin_orbit_eV": 0.0, "magnetic_order": "none"}, "notes_on_the_results": {"notes": ["The valence and conduction bands overlap, by at least 0.32 eV.", "When HSE06 is made self-consistent with spin–orbit coupling, any gap is still under 0.05 eV.", "The remaining notes are on the crystal's structure and ground state.", "The crystal lies 16 meV per atom above another structure of this formula, one built by analogy with a form of NdSbSe, in space group P4/nmm."]}, "run_times": {"this_property": ["HSE06 single point with band energies (6 atoms, 147 k-points, bands at 12 k-points): 22 s on 16 vCPUs (Intel Xeon).", "HSE06+SOC single point with band energies (6 atoms, 147 k-points, bands at 3 k-points): 3.4 min on 16 vCPUs (Intel Xeon).", "Together these used 60 vCPU-minutes."]}}